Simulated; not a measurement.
{"material": "amorphous Si₆₇Li₃₃ oxide", "nominal_atomic_percent": {"Li": 13.17, "O": 60.08, "Si": 26.75}, "how_its_cells_were_made": "The learned potential PET-MAD-S 1.6 cooled 6 melts of about 99 atoms (starting temperature 4000 to 4400 K) at 110 to 120 K/ps, with its pressure corrected to DFT's, to 45% of their starting temperature, and then to 300 K in a few ps. VASP, in r²SCAN+rVV10 without spin, then relaxed each glass's atoms and volume at 0 K. Springs kept the hot anions from pairing. So fast a quench leaves more disorder than a real glass has, and the composition may really crystallise or unmix.", "cell": "Number 1 of 6. One cell's values scatter about the glass's.", "atoms_in_the_cell": {"Li": 14, "O": 61, "Si": 27}, "structure": {"method": "A learned potential's quench, last relaxed in r²SCAN+rVV10 by our DFT code.", "cubic_cell_side_angstrom": 10.891, "positions_angstrom": {"Li": [[4.67, 4.5, 8.88], [1.64, 1.65, 2.05], [6.62, 10.3, 6.85], [5.23, 7.24, 8.37], [2.8, 8.37, 7.91], [8.01, 9.34, 2.33], [5.49, 4.59, 4.18], [7.58, 7.47, 7.19], [10.48, 8.58, 7.69], [6.75, 2.13, 5.36], [9.67, 1.06, 2.17], [3.99, 3.22, 5.7], [3.8, 8.56, 0.05], [5.7, 4.6, 6.71]], "O": [[8.63, 3.89, 8.67], [0.86, 1.73, 6.91], [4.1, 8.16, 1.77], [5.22, 7.6, 4.18], [8.54, 6.45, 5.68], [6.18, 1.76, 10.71], [8.27, 8.4, 0.16], [4.28, 8.89, 8.93], [2.4, 6.76, 4.26], [3.97, 9.71, 5.27], [4.7, 10.59, 10.78], [4.66, 3.13, 7.55], [7.3, 0.3, 5.43], [3.52, 1.25, 6.21], [8.89, 10.65, 3.27], [10.61, 5.29, 8.17], [2.2, 7.34, 10.75], [6.81, 9.96, 9.31], [0.23, 2.8, 9.08], [5.19, 2.68, 4.28], [10.0, 3.28, 2.36], [9.03, 9.08, 5.46], [0.59, 2.38, 4.31], [7.98, 3.32, 0.83], [7.36, 5.23, 3.75], [3.26, 0.85, 3.64], [9.86, 0.65, 5.55], [8.13, 6.01, 10.03], [3.72, 7.41, 6.4], [8.95, 8.05, 8.54], [3.38, 3.0, 2.34], [1.12, 7.6, 7.91], [7.12, 10.49, 0.95], [10.46, 7.07, 10.62], [0.79, 4.96, 3.41], [5.03, 0.49, 8.17], [6.07, 8.55, 6.56], [0.67, 0.23, 9.24], [9.28, 10.7, 10.34], [9.6, 4.19, 4.84], [2.72, 1.72, 8.72], [0.27, 0.97, 0.98], [0.6, 9.36, 0.33], [6.4, 6.86, 1.93], [6.65, 5.84, 7.84], [6.34, 4.12, 9.71], [1.8, 5.49, 6.49], [5.45, 3.9, 1.21], [7.2, 3.92, 5.92], [10.74, 7.24, 4.5], [2.04, 5.3, 9.09], [10.24, 4.35, 10.78], [2.94, 4.86, 0.58], [5.31, 1.05, 2.18], [0.83, 7.29, 2.08], [4.39, 6.2, 9.69], [1.48, 10.84, 5.16], [8.91, 5.64, 1.75], [4.34, 5.57, 2.74], [4.19, 5.02, 5.47], [8.42, 7.65, 3.32]], "Si": [[4.38, 1.94, 3.16], [10.17, 4.09, 9.16], [8.67, 10.65, 4.85], [10.7, 3.73, 3.78], [6.51, 3.29, 0.17], [9.3, 4.18, 1.17], [0.78, 7.77, 0.53], [9.0, 7.38, 9.97], [3.04, 6.1, 5.63], [0.45, 1.18, 5.47], [0.98, 6.58, 3.53], [7.46, 5.03, 8.93], [4.91, 7.15, 2.62], [9.21, 7.64, 4.76], [4.84, 8.34, 5.58], [1.15, 6.01, 7.9], [4.02, 1.69, 7.72], [7.91, 9.89, 10.52], [8.17, 4.89, 5.17], [5.79, 0.52, 0.77], [0.01, 10.8, 10.72], [7.74, 6.34, 2.62], [5.15, 10.16, 9.25], [3.1, 0.14, 5.09], [2.94, 5.97, 10.25], [3.99, 4.39, 1.69], [1.11, 1.61, 8.5]]}}, "density": {"method": "The volume that VASP's r²SCAN+rVV10 gave after the learned potential's quench.", "known_error": "It was 4% from the measured density (root mean square) in 45 oxide glasses and dense films.", "g_per_cm3": 2.35}, "thermal_conductivity": {"method": "Calculated by the harmonic theory of Allen and Feldman, in r²SCAN+rVV10 without spin, by our plane-wave PAW DFT code. That relaxed the cell's atoms again at its volume, to 0.003 eV/Å, and found its force constants by perturbation theory, at 500 eV and Γ. They were interpolated to 4×4×4 wavevectors, with the long-ranged forces of the Born charges. A mode's diffusivity sums its couplings to the others by the heat flux, and we gave that sum's delta function a Gaussian's standard deviation of 1.4 meV, which is four spacings of the lower half of the modes. The modes have Bose–Einstein statistics, and the structure is frozen at every temperature. Anharmonicity, the long free paths of sound waves, any electrons' heat and a film's interfaces are left out.", "known_error": "It usually reads low, and it failed its check on films. For about 55 bulk oxide glasses at room temperature, it gave a median 0.8 of the measured value, and 0.65 to 1.1 for eight in ten. About a quarter of those were measured as diffusivities, which we multiplied by our own heat capacities. For 19 oxide and nitride films the median was 0.8 too, but that range was 0.5 to 1.6, and it predicted the changes between one laboratory's films no better than assuming none. In–Zn and In–Ga–Zn oxides read 0.45 to 0.75, and no oxide of Hf or Zr could be checked. Other temperatures are nearly unchecked, and the cold values can be much lower still, as Si₃N₄'s was at 100 K.", "at_300_k_w_per_m_k": 1.03, "along_x_y_and_z_at_300_k_w_per_m_k": [1.03, 1.07, 0.975], "by_temperature_w_per_m_k": {"100 K": 0.48, "150 K": 0.689, "200 K": 0.838, "250 K": 0.946, "300 K": 1.03, "400 K": 1.14, "500 K": 1.2, "600 K": 1.25}}, "dielectric_response": {"method": "Perturbation theory in r²SCAN+rVV10 by our DFT code, on a shifted 2×2×2 mesh, with the ions' part from the harmonic modes at Γ. One soft mode can dominate that part in a cell.", "known_error": "These weren't themselves checked against measurements. In 356 oxide cells both constants were a median 2% above those of a method in VASP, whose static constant erred by about 25% against measured oxides. That one was 1.6 to 1.8 times too high for five of nine films with much La or Zr, and only 0.4 to 0.6 of the four highest measured constants, those of Nb₂O₅, SrTa₂O₆, LaLuO₃ and a bismuth borate.", "electronic_dielectric_constant": 2.32, "static_dielectric_constant": 5.55, "mean_born_charges_e": {"Li": 1.05, "O": -1.64, "Si": 3.16}}, "run_times": ["r²SCAN+rVV10 relaxation, perturbation theory with a field and Allen–Feldman sums in our DFT code (102 atoms): 330 s on 16 vCPUs (AMD EPYC)."]}